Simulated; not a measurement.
{"formula": "VW4Si10", "space_group": "I4/mmm", "property": "electric field gradients and quadrupole couplings", "method": {"name": "r²SCAN", "program": "dft", "known_error": "In our tests on 74 crystals, 83 quadrupole couplings of various elements lay typically 10% from the measured ones, and within 25% four times in five, though small ones can be far off."}, "notes": ["The gradients are for atoms at rest. Vzz is the tensor's principal value of largest size. A coupling is the size of eQVzz/h, for the isotope's tabulated quadrupole moment Q (Stone, IAEA, INDC(NDS)-0833, 2021). A site's number counts its element's sites in the structure's order.", "Spin–orbit coupling is left out, which can move the gradients at and beside W. In our tests it moved some heavy elements' by next to nothing, and Bi's in Bi₂Se₃ by over half.", "We haven't compared a gradient at W1 and W2 with measurement, so the known error doesn't cover it."], "structure": {"cell": {"a": 3.193, "c": 38.979}, "sites": [["V", "2a", 0, 0, 0], ["W", "4e", 0, 0, 0.1998], ["W", "4e", 0, 0, 0.4004], ["Si", "4e", 0, 0, 0.0651], ["Si", "4e", 0, 0, 0.1323], ["Si", "4e", 0, 0, 0.267], ["Si", "4e", 0, 0, 0.3336], ["Si", "4e", 0, 0, 0.4684]], "relaxed_in": "r²SCAN", "starting_structure": "a guess, made by putting other elements into another crystal's structure, and relaxing or resizing it with learned potentials"}, "values": {"sites": {"V": {"Vzz_1e21_V_per_m2": -3.07, "asymmetry": 0.0, "Vzz_axis": "along c (towards a neighbouring Si)", "isotope": "51V", "quadrupole_coupling_size_MHz": 3.86, "highest_NQR_line_MHz": 0.827}, "W1": {"Vzz_1e21_V_per_m2": -17.1, "asymmetry": 0.0}, "W2": {"Vzz_1e21_V_per_m2": -16.0, "asymmetry": 0.0}, "Si1": {"Vzz_1e21_V_per_m2": -1.53, "asymmetry": 0.0}, "Si2": {"Vzz_1e21_V_per_m2": -0.7, "asymmetry": 0.0}, "Si3": {"Vzz_1e21_V_per_m2": -0.96, "asymmetry": 0.0}, "Si4": {"Vzz_1e21_V_per_m2": -1.17, "asymmetry": 0.0}, "Si5": {"Vzz_1e21_V_per_m2": -0.89, "asymmetry": 0.0}}}, "ground_state": {"method": "r²SCAN", "program": "dft", "energy_above_hull_meV_per_atom": 10, "magnetic_order": "none"}, "notes_on_the_results": {"notes": ["By Löwdin's projections, V's d orbitals hold 4.24 electrons, and dxy + dx²−y² − (dxz + dyz)/2 − dz² is −0.10, with z along the axis of Vzz. These counts move charge from anions to cations, so they compare only between sites with like neighbours, and to about 0.03 electron. A positive imbalance makes Vzz more positive, but uneven p orbitals, which aren't counted, often outweigh it.", "At W1, W2, Si1, Si2, Si3, Si4 and Si5, a coarser mesh of k-points may change the gradient by up to a quarter, or by 0.04 × 10²¹ V/m² where it is small."]}, "run_times": {"this_property": ["r²SCAN single point with electric field gradients (15 atoms, 968 k-points): 11 s on 16 vCPUs (AMD EPYC).", "r²SCAN single point with electric field gradients (15 atoms, 484 k-points): 23 s on 4 vCPUs (AMD EPYC).", "r²SCAN single point (15 atoms, 484 k-points): 32 s on 4 vCPUs (AMD EPYC).", "Together these used 6.6 vCPU-minutes."]}}